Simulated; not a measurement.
{"formula": "MgHgS2", "space_group": "Cm", "property": "lattice thermal conductivity", "of": {"temperature_K": 600}, "method": {"name": "the phonons' Boltzmann equation with three-phonon, four-phonon and isotope scattering, and wave-like tunnelling between branches, on forces from r²SCAN", "program": "The DFT code, phono3py 4.13 and FourPhonon 1.3, with our own scripts for the force constants", "known_error": "In our tests near 300 K, some in PBEsol, crystals that were too anharmonic for this method or had imaginary modes came out at 0.3 to 4 times the measured value."}, "notes": ["Mg and Hg are ordered here on sites with like surroundings, over which a real sample may mix them at random. The conductivity is the ordered model's. Scattering by disorder is left out, so the disordered alloy's may be several times lower, above all where it mixes unlike masses.", "An element's sites are numbered in the order in which the structure lists them.", "Wavevectors q are in the reciprocal axes of the conventional cell.", "The values leave out spin–orbit coupling.", "The remaining notes are on the crystal's structure and ground state.", "The gap in r²SCAN is typically 20 to 30% too narrow, by our tests."], "caution": "Some of these results are doubtful; see the notes after them.", "structure": {"cell": {"a": 15.081, "b": 4.116, "c": 7.058, "beta": 117.5}, "sites": [["Mg", "2a", 0, 0, 0], ["Mg", "2a", 0.255, 0, 0.5928], ["Hg", "2a", 0.5037, 0, 0.4975], ["Hg", "2a", 0.748, 0, 0.0805], ["S", "2a", 0.0712, 0, 0.3911], ["S", "2a", 0.313, 0, 0.3206], ["S", "2a", 0.5568, 0, 0.9], ["S", "2a", 0.8156, 0, 0.8062]], "relaxed_in": "r²SCAN", "starting_structure": "a calculated one from the Alexandria database"}, "values": {"conductivity_W_per_m_K": null}, "ground_state": {"method": "r²SCAN", "program": "dft", "energy_above_hull_meV_per_atom": 36, "magnetic_order": "none"}, "notes_on_the_results": {"notes": ["The conductivity isn't settled, since in displacements as large as thermal motion's at 600 K the cubic forces are 36.5% of the harmonic ones, and we trust force constants of the lattice at rest only up to 30%. The fitted force constants give no imaginary phonon.", "Its phonons' widths are on average 9.3% of their frequencies, where we trust this perturbation theory only up to 8%. Without four-phonon scattering, whose calculated rates are unsure once they are so high, the mean width would be 5.5%. The solution itself came to 0.90 W/(m K), as a mean over directions. That and the figures below may be far off, and count as no values. In our tests, crystals that were too anharmonic mostly came out at 0.4 to 0.9 times their measured conductivities, but CuI at 4 times. The force constants were fitted to the forces in 178 randomly displaced supercells, with Born charges found by perturbation theory with r²SCAN.", "By direction, the solution came to 0.62 W/(m K) along a, 1.29 along b and 0.55 along c, and its principal values are 0.44, 0.98 and 1.29. The lowest lies 27° from c.", "The heat capacity is 1.66 MJ/(m³ K). In displacements as large as classical thermal motion's, the cubic forces are 36% of the harmonic ones. The strongest bonds set that figure, which says little of a loosely held atom. Over all the modes, most of which carry little heat, the phonons' widths are on average 9.3% of their frequencies, and would be 5.5% without four-phonon scattering. Four-phonon collisions make 39% of the scattering of those that carry the heat.", "Half of the heat is carried by phonons below 93 cm⁻¹, and nine tenths below 157, in a spectrum that reaches 378 and whose widest gap runs from 287 to 308. Half is carried by free paths of over 3.7 nm, in modes that hold 2.9% of the heat capacity. Half is carried by phonons that are faster than 2.0 km/s, and half by those that live longer than 1.4 ps. These medians follow whichever modes still carry the heat, so more scattering can raise them. Those figures are of the mean over directions. In the worst one, half of the heat is carried by modes that hold 0.40% of the heat capacity, and the carriers' velocities have a median component that way of 0.94 km/s, and their lifetimes a median of 3.3 ps. In the best, those are 1.9%, 2.1 km/s and 1.2 ps.", "By frequency, in steps of 25 cm⁻¹ from zero, the shares of the heat are 24, 11, 5, 16, 23, 10, 3, 1, 1 and 1%, with 5% above 250. By branch, counted from the lowest at each wavevector, the first 6 carry 11, 14, 3, 3, 5 and 1%, and the other 18 together 62%.", "These are the 8 modes with the largest shares of the heat on this mesh of 1,350 wavevectors, each with its number of equivalent wavevectors, its frequency, speed and lifetime, and their joint share: branch 2 at q = (0, 1/15, 0), ×2, 10 cm⁻¹, 1.8 km/s, 66 ps, 2.0%; branch 2 at q = (0, 0, 1/9), ×2, 10 cm⁻¹, 2.0 km/s, 47 ps, 1.6%; branch 2 at q = (1/5, 0, 0), ×2, 8 cm⁻¹, 1.6 km/s, 75 ps, 1.4%; branch 2 at q = (1/5, 1/15, 0), ×4, 14 cm⁻¹, 2.2 km/s, 17 ps, 1.2%; branch 2 at q = (1/5, 0, −1/9), ×2, 10 cm⁻¹, 1.6 km/s, 57 ps, 1.2%; branch 1 at q = (0, 1/15, 0), ×2, 9 cm⁻¹, 1.6 km/s, 52 ps, 1.2%; branch 2 at q = (0, 1/15, 1/9), ×4, 14 cm⁻¹, 1.6 km/s, 28 ps, 1.0%; branch 1 at q = (0, 0, 1/9), ×2, 10 cm⁻¹, 1.6 km/s, 45 ps, 1.0%. The modes nearest Γ also stand for the longer waves that the mesh misses, so their shares, and those of the lowest frequencies, depend on the mesh. The four-phonon rates are sampled at random, so the lifetime and share of a mode that is scattered mostly that way can be far off.", "It would be 66% higher without four-phonon scattering, the same with one isotope of each element, and 1% lower by relaxation times, which treat every collision as resisting the flow. Tunnelling between modes gives 24% of it, or 0.22 W/(m K), which is left out of the shares of the heat above. Our own correction for the longest sound waves, which phono3py's mesh samples poorly, gives 5% of the conductivity. In grains of 100 nm, whose walls scatter every phonon, it is 0.83 W/(m K), or 92% as much. That includes 0.22 W/(m K) of tunnelling, which was calculated again with the walls' scattering added to the modes' widths. Of the heat in those grains, tunnelling aside, half is carried below 98 cm⁻¹ and nine tenths below 169, and the lowest three branches carry 22%. With tunnelling, the conductivity within such a grain is 0.56 W/(m K) along a, 1.20 along b and 0.50 along c. Tunnelling isn't calculated again for the mean values without four-phonon scattering and with one isotope of each element, but is held at 0.22 W/(m K).", "By the fitted force constants, the lowest optical mode at Γ is 24 cm⁻¹, moving the atoms mostly along b, with 93% of its kinetic energy on Hg (47% on Hg2 and 46% on Hg1); and the lowest mode of the waves that double the cell, at the zone-boundary point q = (1, 0, 0), is 22 cm⁻¹, moving the atoms mostly along b, with 91% of its kinetic energy on Hg (89% on Hg2). Under 40 cm⁻¹ the fit can be off by tens of cm⁻¹, and can hide a weak instability. A mode can be low because its atoms are heavy, so these shares needn't show which atom is held most loosely.", "At 600 K its phonons are strongly damped. Heat then also shifts their frequencies, which is left out, and can change the value by a third or more.", "A separate calculation of its harmonic spectrum, by frozen waves, found no imaginary mode at its own wavevectors."]}, "run_times": {"this_property": ["Drawing of randomly displaced supercells: 2 s on 4 vCPUs (Intel Xeon).", "r²SCAN single point, 118 runs: from 7 s (32 atoms, 12 k-points) to 24 s (40 atoms, 24 k-points) on 16 vCPUs (AMD EPYC), summing to 22 min.", "r²SCAN single point, 64 runs: from 14 s (24 atoms, 12 k-points) to 27 s (40 atoms, 6 k-points) on 4 vCPUs (AMD EPYC), summing to 19 min.", "r²SCAN DFPT permittivity and Born charges with their ground state (8 atoms, 135 k-points, further k-points of its own for the field's response): 49 s on 16 vCPUs (AMD EPYC).", "phono3py and FourPhonon, phonon Boltzmann transport with three-phonon scattering and randomly sampled four-phonon processes, after a fit of force constants to given forces (8 atoms, 1,350 three-phonon q-points): 7.5 min on 16 vCPUs (AMD EPYC).", "Together these used 9.4 vCPU-hours."]}}